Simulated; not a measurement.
{"property": "core-level binding energies and their shifts (XPS)", "surface": "Ru(0001), with a full layer of H in fcc hollows", "species": "SiMe3(NMe2) ((dimethylamino)trimethylsilane), adsorbed whole. No atom of it is within bonding distance of the surface, and it has no ordinary hydrogen bond.", "structure_from": "r²SCAN+rVV10 in our DFT code relaxed it, after a search with a learned potential. It's the lowest structure found in which the adsorbate stays whole, and its reactions, which may lead lower, weren't searched for. In that functional it lies at -0.71 eV from the clean slab and the free adsorbate.", "series": ["Core levels after adsorption of trimethylsilyl compounds, Me3SiX, on Ru(0001), with a full layer of H in fcc hollows, changing the group X", "Core levels after adsorption of SiMe3(NMe2) on Ru(0001), changing how the surface is ended"], "slab": "The slab was cut from the bulk crystal, with 4 atomic layers. The lowest 2 are held at the bulk's places. Here its cell has 64 Ru, 31 H, Si, 5 C and N in all, on 1.01 nm², which makes 0.99 of the added species per nm².", "definition": "A binding energy is the energy that takes one electron out of that atom's core shell, with the other electrons relaxed and the nuclei held, as in the main line of an X-ray photoelectron spectrum (XPS). It counts from the Fermi level. For a shift from a gas, the clean face's work function is added. A shift is this line less the other, so that a positive one is a higher binding energy. Its initial-state part is the change in the depth of the shell's Kohn–Sham level without a hole, and its final-state part is the rest, which is negative where the hole is better screened. Satellites, multiplets and vibrations are left out.", "method": "Plane-wave PAW DFT in VASP 6.6.1, in r²SCAN, RPBE and PBEsol, all on that one structure, with a cutoff of 450 eV, real-space projectors, Gaussian smearing of 0.15 eV, a shifted 3×3 mesh, and the Coulomb kernel cut off across the vacuum. The PAW files are Ru, H, Si_GW, C and N_GW. Each energy is the difference of two self-consistent total energies, with and without the hole (ΔSCF). The hole is spherical and has no spin, and the rest of the core is frozen. The runs have no spin. The electron goes to the Fermi level. Our own classical correction, for a charge and its mirror image with the calculated dipole, takes out the repulsion of the hole's periodic images. Charges are Bader's, from critic2, and count the hole's own. They're only a rough guide to a shift, since a hole makes its atom's basin swell, and the border between two atoms of one element moves easily. So a species' gain of Bader electrons overstates what the hole draws from the slab, most of all where its atom is bonded to the surface. A bond here is a distance within about 0.4 Å of the sum of two covalent radii.", "scale": "The calculation gives only differences, so each functional is made to match one measured line of each element, which no shift depends on: Si 2p3/2 at 107.1 eV in SiH4 gas (our estimate from the 107.3 eV that Ozaki et al., 2016 give for Si 2p, which we take for the doublet's centre); N 1s at 405.52 eV in NH3 gas (as given by Jana and Herbert, 2023); C 1s at 290.84 eV in CH4 gas (as given by Wang and Chong, 2025); Ru 3d5/2 at 280 eV from the Fermi level in ruthenium (as given by the X-Ray Data Booklet).", "known_errors": "Our lab check was on faces of metals, clean and with atoms or small molecules. r²SCAN missed 19 measured shifts of the substrate's own top atoms by 0.07 eV on average, or 20% of their mean size (RPBE by 0.06 eV and PBEsol by 0.06 eV), and by 0.1 at most, and had the right sign in 15 of the 15 of 0.2 eV or more. It missed 34 binding energies by 0.20 eV on average, or 0.05% (RPBE by 0.26 eV and PBEsol by 0.27 eV), and by 0.7 at most. In a change of those from one species or surface to another it missed by 0.29 eV, or 23% of the changes' mean size. That met our own marks. It had no case like this one, with such a species on this sort of substrate, so these values' errors may be larger. On the molecules by which we chose the PAW files, r²SCAN's shifts differed on average from those of all-electron PySCF, whose whole core relaxes, by 0.18 eV for Si (7%; 6 molecules; 0.11 eV in the final-state part alone), 0.04 eV for N (1%; 8 molecules; 0.02 eV in the final-state part alone), 0.05 eV for C (1%; 10 molecules; 0.03 eV in the final-state part alone) and 0.34 eV for Ru (5%; 3 molecules; 0.07 eV in the final-state part alone). In tests on Al, Cu or Ru, a line moved by 0.02 eV on average and 0.07 at most with the holes twice as far apart, at the same coverage (6 holes, in PBEsol); by 0.01 eV on average and 0.02 at most with a finer k-mesh (6 holes, in PBEsol); by 0.04 eV on average and 0.14 at most with a cutoff of 600 eV and exact projectors (6 holes, in r²SCAN). At the top of a tall species the holes' distance moved one by 0.11 eV. No thicker slab of a metal was tested. No shift of a surface species from a free molecule was checked against measurements, and such a one also has the error of the face's vacuum level. The lines are for this coverage, and include the field of the species in the other cells. In three PBEsol tests outside metals, a quarter of the coverage moved a line by 0.14 to 0.37 eV, or 14 to 27% of the species' change to the vacuum level. A line also depends on its structure: bonds 0.02 Å shorter moved one molecule's Hf 4f by 0.22 eV.", "substrate": {"about": "Its own lines are of a hole in a supercell of 96 atoms of the bulk crystal, at the slab's calculated lattice. The scales' crystals have lattices of their own, so even a pure metal's line can differ a little from the one that sets its scale.", "binding_energy_eV": {"Ru 3d5/2": {"r²SCAN": 279.99, "RPBE": 280.0, "PBEsol": 279.99}}, "clean_face's_work_function_eV": {"r²SCAN": 5.0, "RPBE": 4.84, "PBEsol": 5.03}, "work_function_with_the_species_in_r²SCAN_eV": 4.53}, "lines": [{"line": "Si 2p3/2", "atom": "Si1", "which_is": "Si in SiMe3(NMe2) (which has no bond to the surface), bonded to N and 3 C", "atoms_like_it_with_itself": 1, "bond_lengths_ang": {"N": [1.76], "C": [1.86, 1.86, 1.88]}, "height_over_the_clean_face's_outermost_heavy_atom_ang": 4.5, "doubt": "With a hole in every cell the work function is under 2 eV, so the species probably draws too many electrons. In one such test, putting the holes twice as far apart cut those by 30%, and the line by 0.11 eV.", "binding_energy_eV": {"r²SCAN": 100.17, "RPBE": 100.22, "PBEsol": 100.16}, "shifts": [{"from": "free SiMe3(NMe2)'s Si bonded to N and 3 C", "eV": {"r²SCAN": -0.68, "RPBE": -0.73, "PBEsol": -0.67}, "initial-state_part_in_r²SCAN_eV": 0.61, "final-state_part_in_r²SCAN_eV": -1.29}], "in_r²SCAN": {"bader_charge_without_and_with_the_hole_e": [2.86, 2.15], "species'_gain_of_bader_electrons_with_the_hole": 0.21, "correction_for_the_hole's_images_already_included_eV": -0.41}}, {"line": "N 1s", "atom": "N2", "which_is": "N in SiMe3(NMe2) (which has no bond to the surface), bonded to 2 C and Si", "atoms_like_it_with_itself": 1, "bond_lengths_ang": {"C": [1.45, 1.45], "Si": [1.76]}, "height_over_the_clean_face's_outermost_heavy_atom_ang": 3.6, "doubt": "With a hole in every cell the work function is under 2 eV, so the species probably draws too many electrons. In one such test, putting the holes twice as far apart cut those by 30%, and the line by 0.11 eV.", "binding_energy_eV": {"r²SCAN": 397.84, "RPBE": 397.91, "PBEsol": 397.99}, "shifts": [{"from": "free SiMe3(NMe2)'s N bonded to 2 C and Si", "eV": {"r²SCAN": -0.89, "RPBE": -0.95, "PBEsol": -0.87}, "initial-state_part_in_r²SCAN_eV": 0.86, "final-state_part_in_r²SCAN_eV": -1.75}], "in_r²SCAN": {"bader_charge_without_and_with_the_hole_e": [-1.49, -1.31], "species'_gain_of_bader_electrons_with_the_hole": 0.21, "correction_for_the_hole's_images_already_included_eV": -0.28}}, {"line": "C 1s", "atom": "C3", "which_is": "C in SiMe3(NMe2) (which has no bond to the surface), bonded to 3 H and N", "atoms_like_it_with_itself": 2, "bond_lengths_ang": {"H": [1.09, 1.1, 1.1], "N": [1.45]}, "height_over_the_clean_face's_outermost_heavy_atom_ang": 3.7, "binding_energy_eV": {"r²SCAN": 285.05, "RPBE": 285.08, "PBEsol": 285.01}, "shifts": [{"from": "free SiMe3(NMe2)'s C bonded to 3 H and N", "eV": {"r²SCAN": -1.11, "RPBE": -1.17, "PBEsol": -1.11}, "initial-state_part_in_r²SCAN_eV": 0.55, "final-state_part_in_r²SCAN_eV": -1.66}], "in_r²SCAN": {"bader_charge_without_and_with_the_hole_e": [0.39, -0.76], "species'_gain_of_bader_electrons_with_the_hole": 0.22, "correction_for_the_hole's_images_already_included_eV": -0.23}}, {"line": "C 1s", "atom": "C4", "which_is": "C in SiMe3(NMe2) (which has no bond to the surface), bonded to 3 H and Si", "atoms_like_it_with_itself": 3, "bond_lengths_ang": {"H": [1.09, 1.09, 1.09], "Si": [1.86]}, "height_over_the_clean_face's_outermost_heavy_atom_ang": 4.0, "doubt": "With a hole in every cell the work function is under 2 eV, so the species probably draws too many electrons. In one such test, putting the holes twice as far apart cut those by 30%, and the line by 0.11 eV.", "binding_energy_eV": {"r²SCAN": 283.76, "RPBE": 283.86, "PBEsol": 283.8}, "shifts": [{"from": "free SiMe3(NMe2)'s C bonded to 3 H and Si", "eV": {"r²SCAN": -0.91, "RPBE": -0.96, "PBEsol": -0.91}, "initial-state_part_in_r²SCAN_eV": 0.51, "final-state_part_in_r²SCAN_eV": -1.42}], "in_r²SCAN": {"bader_charge_without_and_with_the_hole_e": [-0.77, -1.42], "species'_gain_of_bader_electrons_with_the_hole": 0.21, "correction_for_the_hole's_images_already_included_eV": -0.31}}], "agreement_of_the_functionals": {"shifts_whose_sign_they_agree_on": 4, "shifts_whose_sign_they_disagree_on": 0, "their_mean_span": "0.06 eV, or 7% of the shifts' mean size"}, "structure": {"about": "In Å, with z along the outward normal. The atoms with lines are numbered, and the rest of the species and the slab's nearest atoms follow.", "cell_ang": [[10.788, 0.0, 0.0], [-5.394, 9.343, 0.0], [0.0, 0.0, 24.0]], "atoms": ["Si1 0.00 0.00 0.00", "N2 0.00 1.53 -0.86", "C3 1.20 2.35 -0.74", "C4 1.54 -0.95 -0.45", "C -1.53 -0.96 -0.47", "H -1.59 -1.11 -1.55", "H -1.49 -1.95 0.00", "H -2.45 -0.48 -0.14", "H 1.49 -1.95 -0.02", "H 2.45 -0.47 -0.06", "H 1.65 -1.05 -1.53", "C -0.02 0.30 1.85", "H 0.86 0.87 2.17", "H -0.01 -0.65 2.40", "H -0.91 0.85 2.16", "C -1.20 2.35 -0.73", "H -2.09 1.75 -0.92", "H -1.18 3.16 -1.47", "H -1.29 2.82 0.26", "H 2.09 1.75 -0.93", "H 1.29 2.82 0.25", "H 1.18 3.15 -1.48", "H -0.01 2.75 -3.47", "H 2.70 -1.94 -3.46", "H -2.71 -1.94 -3.46", "H 1.36 0.41 -3.45", "H -1.38 0.41 -3.45", "H 2.69 2.73 -3.46", "H -2.71 2.73 -3.46", "H -0.01 -1.93 -3.46", "H 1.34 5.08 -3.45", "H -1.36 5.08 -3.45", "Ru -1.36 -1.15 -4.49", "Ru 1.34 -1.15 -4.49", "Ru 1.34 3.52 -4.49", "Ru -1.36 3.52 -4.49", "H 4.04 0.40 -3.45", "H -4.05 0.40 -3.45"]}, "run_times": ["the ground state of a slab in VASP, in PBEsol and then RPBE and then r²SCAN (102 atoms): 1,807 s on 16 vCPUs (AMD EPYC).", "a core hole of a slab in VASP, in PBEsol and then RPBE and then r²SCAN, 4 runs (102 atoms): 1,660 to 2,162 s each on 16 vCPUs (AMD EPYC, Intel Xeon)."]}